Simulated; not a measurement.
{"formula": "Mg9Cu2Al3Si7", "space_group": "P-6", "property": "optical response and colour of a metal", "method": {"name": "r²SCAN", "program": "dft", "known_error": "In our tests on 21 metals, its reflectance near 633 nm missed the measured one by 4 percentage points in the median, but by 19 to 28 in copper, TiN and AuAl₂, and in an earlier test by 38 in VN."}, "notes": ["The spectrum is that of independent particles, without local fields or spin–orbit coupling. The free electrons' damping isn't calculated, but taken as 0.1 eV. The transitions between bands are smeared by 0.1 eV, and their lifetimes, which would smooth peaks and dips, are left out.", "A reflectance is a flat surface's at normal incidence, and the colour is that of its mirror reflection in daylight. They and ε are means over polarisations. The film is free-standing and has that mean ε, and the sunlight is AM1.5G. The sphere is far smaller than the wavelength, and a value for a range is a mean over photon energy.", "The lowest plasmon is taken as the first energy at which ε₁ rises through zero with an ε₂ under 2, or under 5 if that zero is sharp. The strongest peak of energy loss can lie far higher. Over 8 eV ε₁ often grazes zero, so the plasmon can be many eV wide, and another zero could have counted. Its energy hasn't been tested against measurement."], "caution": "Some of these results are doubtful; see the notes after them.", "values": {"unscreened_plasma_energy_of_free_electrons_eV": 3.1, "least_unscreened_plasma_energy_over_polarisations_eV": 1.37, "polarisation_of_plasmon_and_onset": "along c", "lowest_plasmon_eV": 15.11, "interband_onset_eV": null, "reflectance_percent": {"450 nm": 59, "550 nm": 53, "633 nm": 51, "650 nm": 51}, "permittivity_at_633_nm": {"ε1": 17, "ε2": 25}, "interband_ε2": {"0.5 eV": 13, "0.75 eV": 10, "1 eV": 11, "1.25 eV": 11, "1.5 eV": 20, "2 eV": 25, "3 eV": 33, "5 eV": 6.3}, "colour_CIELAB": {"L*": 78, "a*": 1, "b*": -6, "C*": 6}, "sunlight_absorbed_by_an_opaque_piece_percent": 46, "daylight_through_a_10_nm_film_percent": 15, "width_of_hyperbolic_range_eV": 0.45, "absorption_of_a_small_sphere_in_water_um2_per_um3": {"400 to 700 nm": 7.0, "700 to 1350 nm": 3.9}, "mean_interband_ε2_from_800_to_2500_nm": 13}, "structure": {"cell": {"a": 10.369, "c": 3.998}, "sites": [["Mg", "3j", 0.1887, 0.4765, 0], ["Mg", "3j", 0.4676, 0.3385, 0], ["Mg", "3k", 0.0308, 0.8362, 0.5], ["Cu", "1a", 0, 0, 0], ["Cu", "1d", "1/3", "2/3", 0.5], ["Al", "3k", 0.4159, 0.0874, 0.5], ["Si", "1f", "2/3", "1/3", 0.5], ["Si", "3j", 0.2468, 0.0446, 0], ["Si", "3k", 0.0838, 0.6065, 0.5]], "relaxed_in": "r²SCAN", "starting_structure": "a calculated one from the Open Quantum Materials Database"}, "ground_state": {"method": "r²SCAN", "program": "dft", "energy_above_hull_meV_per_atom": 21, "magnetic_order": "none"}, "notes_on_the_results": {"notes": ["The free electrons' plasma energy is 3.10 eV (1.4 across c and 5.0 along c). The plasmon is given for light polarised along c, where the crystal conducts best. That polarisation's ε₁ first rises through zero at 1.13 eV, but with an ε₂ of 11 that is too damped to count as a plasmon. The lowest zero that is sharp, or has little loss, is the plasmon at 15.11 eV.", "Up to 8 eV, the mean ε₂ of the transitions between bands has a local peak of 35 at 2.9 eV. For light polarised along c, the ε₂ of the transitions between bands is already over 1 at 0.3 eV, the lowest energy that is looked at, so no onset is given. A clear window, in which it stays under 1 just above the plasmon, is looked for only where the plasmon lies under 5 eV.", "At 633 nm, by axis, ε is 21 + 32i across c and 8.9 + 13i along c. Depending on the polarisation, it reflects 56% across c and 41% along c, a contrast of 16 points by the unrounded values.", "Between 0.5 and 5 eV, a small sphere of it in water absorbs with its most prominent peak at 1.06 eV, where its cross-section for each volume is 4.5 μm² per μm³ and ε is −3.1 + 11i for the polarisation that absorbs most. By 5 eV that cross-section has risen further, to 58. The sphere's plasmon needs ε₁ near −3.5 and a small ε₂.", "From 0.44 eV to 0.89 eV the crystal is hyperbolic: ε₁ is negative for one polarisation and positive for another, and in both larger in size than ε₂. The loss matters least at 0.73 eV, where ε is 22 + 12i across c and −29 + 16i along c. Its lower end is set by the positive ε₁, and just beyond it ε is 17 + 18i across c. Its upper end is set by the negative ε₁, and just beyond it ε is −12 + 13i along c.", "Its free electrons move almost only along one direction. Such a metal often opens a gap by a Peierls distortion, which needs a larger cell or less symmetry than the relaxation allows."]}, "run_times": {"this_property": ["r²SCAN single point with independent-particle optics (21 atoms, 275 k-points, 193 bands, k·p interpolation between the k-points): 49 s on 16 vCPUs (AMD EPYC)."]}}